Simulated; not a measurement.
{"formula": "NaTlF4", "space_group": "P3_121", "property": "second-order optical susceptibility", "method": {"name": "r²SCAN perturbation theory to third order, for the electrons at low frequency with the ions held", "program": "The DFT code, with our own scripts for the figures over directions", "known_error": "In our tests on 17 crystals with gaps over 1.5 eV in r²SCAN, a main entry was typically 15% from the one measured with infrared light and at worst 3 times it, in NaNO₂, and small entries were far rougher."}, "notes": ["The response has local fields but no excitons, and keeps r²SCAN's own gap, which is about 3.0 eV on its k-mesh, though a mesh can miss the band edges.", "d is half of χ⁽²⁾, in Voigt's notation with x along a and z along c. Symmetry, and Kleinman's at low frequency, gives the entries that aren't listed, and all change sign in the inverted crystal.", "A powder's d is Kurtz and Perry's root mean square over orientations, which ignores phase matching. The largest d is a size, without its sign.", "Miller's ratio is the powder's d over the cube of the mean linear susceptibility.", "The tests that give the known error had no compound of Tl.", "The values leave out spin–orbit coupling.", "The remaining notes are on the crystal's structure and ground state.", "The gap of a halide in r²SCAN is typically 25 to 35% too narrow, by our tests."], "structure": {"cell": {"a": 7.622, "c": 9.476}, "sites": [["Na", "6c", 0.1703, 0.5023, 0.3227], ["Tl", "3a", 0.1733, 0, "1/3"], ["Tl", "3a", 0.66, 0, "1/3"], ["F", "6c", 0.0051, 0.155, 0.4148], ["F", "6c", 0.0208, 0.6902, 0.4207], ["F", "6c", 0.1466, 0.4822, 0.5732], ["F", "6c", 0.1845, 0.4881, 0.072]], "relaxed_in": "r²SCAN", "starting_structure": "a calculated one from the Materials Cloud three-dimensional crystals database, as copied in the data set Massive Atomic Diversity"}, "values": {"powder_d_pm_per_V": 0.02, "largest_d_with_pump_and_harmonic_polarised_alike_pm_per_V": 0.03, "light_polarised_for_that_d": "along a", "d_pm_per_V": {"d11": -0.03}, "refractive_indices_for_light_polarised": {"across c": 1.62, "along c": 1.612}, "miller_ratio_pm_per_V": 0.004}, "ground_state": {"method": "r²SCAN", "program": "dft", "energy_above_hull_meV_per_atom": 0, "magnetic_order": "none"}, "run_times": {"this_property": ["r²SCAN DFPT Raman tensors and χ⁽²⁾ with their ground state (36 atoms, 2×2×2 k-mesh, 3×3×3 k-mesh for the density and further k-points of its own for the field's response): 3.6 min on 16 vCPUs (Intel Xeon)."]}}